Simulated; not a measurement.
{"formula": "MgF2", "space_group": "I4_1/amd", "property": "barrier to an ion's migration", "of": {"ion": "F", "charge": -1, "mechanism": "interstitial", "path": "the easiest"}, "method": {"name": "HSE06 in a supercell, on paths from nudged elastic bands in the learned potential PET-MAD", "program": "The DFT code, with UPET 0.3.1 and ASE 3.30 for the paths", "known_error": "In our tests on 21 barriers of charged defects in insulators, nearly all of them vacancies, HSE06 missed the measured one by 0.16 eV on average and was too low in 17, where r²SCAN missed by 0.13 eV."}, "notes": ["The barrier is the least energy, above the lowest form of one isolated interstitial, at which the hops that were found join into an endless path. The energy to make the interstitial, its binding to other defects, and zero-point motion are left out.", "HSE06 samples the supercell's whole zone with one special k-point.", "The search follows a limited number of forms and hops, and can miss a lower path.", "Fixed settings of the search for hops, unless a run says otherwise: BFGS relaxes the defect's forms to 0.015 eV/Å or for 150 steps, whichever comes first. Each hop is first relaxed halfway along, in up to 5 of the roomiest ways past the atoms in between. Only hops that may bear on a barrier, and a few more, get a band, by one of those ways. Another way gets one only if its middle lies below that band's top, so a lower way can be missed. A band starts with 5 to 9 images between its ends, and has springs of 1 eV/Å² and the improved tangent. FIRE moves it to 0.3 eV/Å or for 25 steps, and then, with its top image climbing and looser limits for the others, to 0.04 eV/Å or for 80 steps. A band that passes a resting place is split there. A top image that hasn't settled is then moved on its own, by BFGS. A hop is given up if its ends relax to other places, if over 0.12 eV/Å is left on its top image, or if an atom jumps over 2.2 Å between images. In a larger cell BFGS relaxes each form and saddle to 0.01 eV/Å or for 110 steps, with a saddle kept from moving along its unstable mode, or along its band if none is found. It counts as lost there if its fastest atom's distance to one of its 4 nearest neighbours changes by over 0.3 Å. Any band still running 120 minutes into the search is stopped, and so is any relaxation at 180 minutes.", "Fixed settings of the denser bands in PET-MAD: up to 12 hops that still have no saddle, and may decide the easiest path or the barrier that was asked for, get such bands from two starts, and keep the lower. Those have 7 to 35 images between their ends, whatever number the run has set, and springs of 5 eV/Å². FIRE moves them whole for up to 250 steps, and only then do their top images climb, by BFGS. They are given up 220 minutes into the search, and in this potential the search's other two limits on time are 180 minutes longer than usual.", "Fixed settings of DFT's correction of a hop: it takes up to 10 quasi-Newton steps, which start from the potential's force constants and move no atom over 0.2 Å. They end once the next is predicted to change the energy by under 0.02 eV, or 0.06 after the last that is allowed, and that change is added. A saddle whose first forces reach 0.15 eV/Å (rms) is also tested by a step off it, if any step is left. HSE06 takes its own such steps after the semilocal functional's, from that one's geometry and force constants wherever it has settled the cell.", "The remaining notes are on the crystal's structure and ground state.", "The gap of a halide in r²SCAN is typically 25 to 35% too narrow, by our tests."], "caution": "Some of these results are doubtful; see the notes after them.", "values": {"barrier_eV": 0.08, "hops_calculated_in_DFT": [{"between": "form A and form B", "atoms_move_by_Å": [1.2, 1.12], "saddle_above_the_lowest_form_eV": 0.08}, {"between": "form A and form B", "atoms_move_by_Å": [1.69, 1.12], "saddle_above_the_lowest_form_eV": 0.11}, {"between": "form A and form A", "atoms_move_in_step": false, "atoms_move_by_Å": [1.65, 1.12, 1.12], "saddle_above_the_lowest_form_eV": 0.11}, {"between": "form A and form A", "atoms_move_by_Å": [1.5, 1.12, 1.12], "saddle_above_the_lowest_form_eV": 0.11}], "energy_above_the_lowest_form_eV": {"form A": 0.0, "form B": 0.08}, "neighbours_of_the_ion_that_moves_farthest": {"at_the_limiting_saddle": "2 Mg at 1.99 Å and 5 F at 2.34 to 2.68 Å", "nearest_other_atom_there": "F at 2.79 Å", "nearest_Mg_there_had_they_not_moved": "2.16 Å"}, "by_the_learned_potential_alone": {"barrier_without_size_correction_eV": 0.12, "energies_along_the_limiting_hop_without_size_correction_eV": [0.0, 0.06, 0.1, 0.11, 0.12, 0.12, 0.12], "limiting_hop_bows_by_Å": 0.0}}, "structure": {"origin_choice": 2, "cell": {"a": 3.879, "c": 9.546}, "sites": [["Mg", "4a", 0, 0.75, 0.125], ["F", "8e", 0, 0.25, 0.0861]], "relaxed_in": "r²SCAN", "starting_structure": "a calculated one from the Alexandria database"}, "ground_state": {"method": "r²SCAN", "program": "dft", "energy_above_hull_meV_per_atom": 41, "magnetic_order": "none"}, "notes_on_the_results": {"notes": ["The supercell has 54 atoms and repeats every 9.5 Å, with the crystal's lattice held. The interstitial is made by adding F⁻, against a uniform background charge, so no polaron goes with it. The lattice is r²SCAN's, and HSE06's own could give another barrier. The potential has no notion of charge, so its own energies may be those of another charge.", "The potential's own figures, the hops' lengths and the neighbours at the saddle come from structures that the learned potential PET-MAD relaxed and DFT didn't. The potential was trained on r²SCAN, and has no notion of charge.", "As the potential relaxes it in this supercell, without DFT, the interstitial can rest in several forms. Form A is a pair of F atoms 2.23 Å apart, in place of one on a site of F. Form B, which is 0.12 eV higher, is at (0.12, 0.00, 0.50), with 2 Mg at 1.99 Å and 6 F at 2.35 to 2.74 Å.", "For the lowest interstitial, the limiting saddle, the other form and 2 of the other saddles, DFT's energy is that of a structure which the potential relaxed and DFT didn't, since DFT's forces on it were already small.", "The barrier isn't corrected for the strain between the defect and its periodic copies, which is often worth 0.1 eV. The potential's correction, from a cell of 324 atoms (16.5 Å), wasn't applied, since not every form and saddle could be followed into that cell.", "For comparison, r²SCAN by the DFT code puts the limiting saddle 0.10 eV above the same form of the interstitial, in the same supercell, where HSE06 has 0.08. r²SCAN's forces were already small for the interstitial and the saddle, which it left as the potential had relaxed them.", "On the interstitial and the saddle as the potential had relaxed them, HSE06 found forces of 0.06 and 0.07 eV/Å (rms), for which the change from relaxing, under 0.02 eV, was only estimated.", "Of 18 candidate hops, the potential has a finished band for 6. The search dropped 9 of the 18 beforehand, for lying over about 5 eV halfway or for sliding to another resting place. With no correction for the cell's size, it has the limiting hop's top at 0.12 eV. The lowest hop that this calculation left to the potential is one from form B to form B, of 2.07 Å along ⟨210⟩, with its top at 0.32 eV. Those with no finished band include one from form B to form B, of 0.90 Å, whose roughly relaxed middle lies at 0.23 eV.", "HSE06's barrier was sought only for the easiest path. In the semilocal functional, the easiest path takes 0.10 eV, and joining hops into one network in all three directions takes 0.08 eV with a size correction, by a calculation that rests partly on structures which only the potential relaxed. The barrier in three directions comes out the lower only by the two calculations' errors.", "In the supercell the potential has 0.15 eV for the saddle that limits its own easiest path, and on the same structures, with no atom moved, a second potential, PET-OMat, has 0.12 eV.", "The remaining notes are on the crystal's structure and ground state.", "The crystal lies 41 meV per atom above another structure of this formula, one from the Materials Project in space group P4_2/mnm."]}, "run_times": {"this_property": ["HSE06 single point, 8 runs: from 4 s (6 atoms, 75 k-points) to 36 s (55 atoms, 1 k-point, charged cell) on 16 vCPUs, summing to 3.0 min.", "r²SCAN single point, 7 runs: from 4 s (6 atoms, 75 k-points) to 20 s (55 atoms, 1 k-point, charged cell) on 4 vCPUs, summing to 90 s.", "The learned potential PET-MAD, relaxations and nudged elastic bands for an interstitial's hops, then single points of the smaller cell in PET-OMat (55 atoms, at least 6 paths, minima and saddles relaxed again with 325 atoms): 20 min on 16 vCPUs (AMD EPYC).", "The learned potential PET-MAD, finite-difference Hessian to precondition DFT's steps, 6 runs (55 atoms): 39 to 59 s each on 4 vCPUs, summing to 5.0 min.", "Together these used 6.5 vCPU-hours."]}}